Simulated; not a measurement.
{"formula": "Zn4P6ON12", "space_group": "I-43m", "property": "Seebeck coefficient against doping and temperature", "of": {"carriers": "holes"}, "method": {"name": "Boltzmann equation at a constant relaxation time, on HSE06's bands with spin–orbit coupling, as our own script fitted them to its levels and r²SCAN's", "program": "The DFT code and BoltzTraP2 26.3.1"}, "notes": ["BoltzTraP2 interpolated the bands from 66 k-points that symmetry leaves distinct, and misses further points near the edges by about 2 meV.", "Each mass is that of one parabolic band with as many holes and the same conductivity or Seebeck coefficient.", "While one sign of carrier conducts, the coefficient depends on how the relaxation time changes with energy, and not on its length. The second set of values has scattering in proportion to the density of states, which in doped crystals missed measurements by more, nearly always falling short, and sometimes had the wrong sign.", "Doping only moves the Fermi level in the static crystal's bands, which is crude at 10²¹ per cm³. Phonon drag and polarons are left out, and whether the crystal can be so doped or so heated isn't calculated.", "The remaining notes are on the crystal's structure and ground state.", "The gap in r²SCAN is typically 20 to 30% too narrow, by our tests."], "caution": "Some of these results are doubtful; see the notes after them.", "structure": {"cell": {"a": 8.023}, "sites": [["Zn", "8c", 0.1483, 0.1483, 0.1483], ["P", "12d", 0.25, 0.5, 0], ["O", "2a", 0, 0, 0], ["N", "24g", 0.1374, 0.1374, 0.4015]], "relaxed_in": "r²SCAN", "starting_structure": "a calculated one from the Materials Project"}, "values": {"net_doping_per_cm3": [1e+18, 1e+19, 1e+20, 1e+21], "seebeck_coefficient_microvolt_per_K": {"300 K": [737, 538, 341, 147], "600 K": [797, 599, 401, 203], "900 K": [830, 632, 433, 235]}, "seebeck_coefficient_with_scattering_by_density_of_states_microvolt_per_K": {"300 K": [702, 504, 308, 127], "600 K": [780, 582, 384, 191], "900 K": [829, 631, 433, 239]}, "conductivity_over_relaxation_time_1e18_per_ohm_m_s": {"300 K": [0.012, 0.12, 1.2, 11], "600 K": [0.0092, 0.092, 0.91, 8.5], "900 K": [0.0076, 0.076, 0.76, 7.2]}, "fermi_level_below_the_valence_band_top_eV": {"300 K": [-0.16, -0.11, -0.04, 0.03], "600 K": [-0.38, -0.26, -0.14, -0.01], "900 K": [-0.61, -0.43, -0.25, -0.06]}, "conductivity_mass_in_electron_masses": {"300 K": [2.4, 2.4, 2.4, 2.6], "600 K": [3.1, 3.1, 3.1, 3.3], "900 K": [3.7, 3.7, 3.7, 3.9]}, "seebeck_mass_in_electron_masses": {"300 K": [6.6, 6.6, 6.5, 5.9], "600 K": [5.3, 5.3, 5.2, 4.9], "900 K": [4.5, 4.5, 4.5, 4.3]}, "highest_power_factor_over_relaxation_time_1e10_W_per_m_K2_s": {"300 K": 24, "600 K": 35, "900 K": 40}, "doping_at_that_power_factor_per_cm3": {"300 K": 7e+20, "600 K": 1e+21, "900 K": 1e+21}, "seebeck_coefficient_at_that_power_factor_microvolt_per_K": {"300 K": 178, "600 K": 203, "900 K": 235}, "gap_of_these_bands_eV": 4.64}, "ground_state": {"method": "r²SCAN", "program": "dft", "energy_above_hull_meV_per_atom": 0, "magnetic_order": "none"}, "notes_on_the_results": {"notes": ["The bands are r²SCAN's, corrected by a fit to HSE06's own levels at 34 k-points. Near the edges the fit misses a point that is left out of it by about 1 meV, on average.", "The bands have a gap of 4.64 eV, against a gap of 3.52 eV in r²SCAN with spin–orbit coupling.", "Within 0.3 eV of their top, the valence bands have maxima at N (6 valleys), at P (2 valleys, 0.05 eV lower), at H (one valley, 0.18 eV lower) and at Γ (one valley, 0.22 eV lower). Valleys with a barrier of under 15 meV between them count as one.", "The highest power factor is sought among the dopings of 10¹⁷ to 10²¹ per cm³ that give the coefficient the carriers' own sign, and leave the Fermi level within 0.5 eV of the gap. At 600 and 900 K it is still rising at one of those limits."], "on_the_method": {"known_error": "In our only tests with gaps over 1 eV in r²SCAN, on three oxides and TiCoSb, whose gaps reach 2.2 eV, it fell short of all 14 measured coefficients, typically by a third."}}, "run_times": {"this_property": ["r²SCAN+SOC single point with band energies, 3 runs (23 atoms, 32 k-points): from 15 s (bands at 4 k-points) to 69 s (bands at 86 k-points) on 16 vCPUs (AMD EPYC), summing to 1.8 min.", "Gaussian-process model of a hybrid's correction to the bands, 3 runs: 2 s each on 4 vCPUs (AMD EPYC), summing to 6 s.", "HSE06+SOC single point with band energies, 3 runs (23 atoms, 3×3×3 k-mesh, light settings): from 2.3 min to 2.8 min (both of those: bands at 9 k-points) on 32 vCPUs (AMD EPYC), summing to 7.7 min.", "BoltzTraP2, band interpolation and Boltzmann transport (23 atoms, 26 bands, 66 irreducible k-points): 8 s on 4 vCPUs (AMD EPYC).", "BoltzTraP2, band interpolation and search for valleys (23 atoms, 26 bands, 66 irreducible k-points): 3 s on 4 vCPUs (AMD EPYC).", "Together these used 4.6 vCPU-hours."]}}